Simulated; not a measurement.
{"formula": "Fr2MnH5", "space_group": "I4mm", "property": "relaxed structure and formation energy", "method": {"name": "r²SCAN", "program": "dft", "known_error": "On compounds other than oxides and halides in our tests, it missed measured formation enthalpies by 0.06 eV per atom and volumes by 1.6% on average."}, "notes": ["DFT took every step of the relaxation. No distortion of lower symmetry was looked for, except any that an order of spins or orbitals brings, so the crystal may be unstable against one.", "The values with spin–orbit coupling rest on a further run, with no atom moved and the spins started along c. All the others leave it out.", "The hull is built from a list of measured and predicted phases of these elements, in the same method. Most of those were relaxed by a learned potential and then loosely by DFT, which in a few left the potential's cell as it was.", "The formation energy leaves out zero-point energy, which matters with so much hydrogen.", "A label such as H1 counts that element's sites, in the structure's order.", "Our list of phases has no other structure of this formula, so none was compared.", "Nearly all the compounds of Fr from which the hull is built are copies of like elements' compounds, so a missing competing phase is likelier than usual.", "Francium has no stable isotope, so this crystal is radioactive.", "Its gap is called direct or indirect in the zone of the magnetic cell, which is twice as large as the crystal's primitive cell and folds its bands.", "r²SCAN can choose the wrong magnetic order, or give one to a crystal that really has none."], "caution": "Some of these results are doubtful; see the notes after them.", "values": {"formation_energy_eV_per_atom": -0.17, "energy_above_hull_meV_per_atom": 11, "band_gap_eV": 2.23, "gap_is_direct": false, "least_direct_gap_eV": 2.3, "density_g_per_cm3": 4.36, "volume_Å3_per_atom": 24.11, "magnetic_order": "antiferromagnetic", "kind_of_order_is_decided_in_this_method": true, "net_moment_μB_per_formula_unit": 0.0, "formation_energy_with_spin_orbit_eV_per_atom": -0.171, "band_gap_with_spin_orbit_eV": 2.22, "dimensions_of_bonding": 3, "is_polar": true, "nearest_neighbours_Å": {"Mn–H": 1.67, "Fr–H": 3.24}, "neighbours": {"Fr": "10 H (4 at 3.24, 2 at 3.28 and 4 at 3.36 Å)", "Mn": "5 H (4 at 1.67 and 1 at 1.75 Å) [MnH₅ square pyramid]", "H1": "1 Mn at 1.75 Å and 4 Fr at 3.28 Å", "H2": "1 Mn at 1.67 Å and 4 Fr (2 at 3.24 and 2 at 3.36 Å)"}, "shortest_distances_of_other_pairs_Å": {"Fr–Mn": 3.85}, "lowest_mixture_of_other_formulas": [{"formula": "Fr2MnH6", "space_group": "P6_3mc", "share_of_atoms": 0.69, "formation_energy_eV_per_atom": -0.173, "structure_is_by_analogy": true}, {"formula": "Fr3MnH5", "space_group": "I4/mcm", "share_of_atoms": 0.29, "formation_energy_eV_per_atom": -0.208, "structure_is_by_analogy": true}, {"formula": "Mn4H", "space_group": "Ccce", "share_of_atoms": 0.02, "formation_energy_eV_per_atom": -0.026, "structure_is_from": "Alexandria"}], "energy_above_that_mixture_meV_per_atom": 11}, "structure": {"cell": {"a": 6.545, "c": 9.006}, "sites": [["Fr", "4b", 0, 0.5, 0], ["Mn", "2a", 0, 0, 0.2243], ["H", "2a", 0, 0, 0.0303], ["H", "8c", 0.1774, 0.1774, 0.26]], "relaxed_in": "r²SCAN", "before_relaxation": {"source": "a guess, made by putting other elements into another crystal's structure, with its cell estimated from like compounds, by learned potentials and a fit to DFT's volumes", "space_group": "I4mm", "cell": {"a": 6.433, "c": 8.982}, "sites": [["Fr", "4b", 0, 0.5, 0], ["Mn", "2a", 0, 0, 0.2246], ["H", "2a", 0, 0, 0.0302], ["H", "8c", 0.1815, 0.1815, 0.2588]]}}, "notes_on_the_results": {"notes": ["The formation energy is relative to bcc Fr (a calculated form, as the solid has never been made), antiferromagnetic δ-Mn (lower in r²SCAN than its usual form) and H₂ molecules.", "The relaxed crystal is itself among the listed phases, one built by analogy with a form of Cs₂MnH₅.", "Without a U, the gap in r²SCAN of a compound with moments on an open d shell can be several times too narrow."]}, "run_times": {"relaxation_and_ground_state": ["r²SCAN single point, 8 runs: from 12 s (8 atoms, 75 k-points, light settings) to 60 s (8 atoms, 192 k-points, spin-polarised) on 4 vCPUs (Intel Xeon), summing to 3.9 min.", "r²SCAN single point (16 atoms, 96 k-points, spin-polarised): 31 s on 16 vCPUs (AMD EPYC).", "r²SCAN relaxation (8 atoms, 75 k-points, spin-polarised, 6 steps): 2.1 min on 4 vCPUs (Intel Xeon).", "r²SCAN single point with band energies, 3 runs (16 atoms, spin-polarised): from 15 s (3×3×3 k-mesh, bands at 12 k-points) to 43 s (96 k-points, bands at 22 k-points) on 16 vCPUs (Intel Xeon), summing to 99 s.", "r²SCAN+SOC single point with band energies (16 atoms, 3×3×3 k-mesh, bands at 12 k-points): 97 s on 16 vCPUs (Intel Xeon).", "Together these used 84 vCPU-minutes."]}}